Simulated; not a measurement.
{"formula": "BaNi3Zn2", "space_group": "P6/mmm", "property": "plasma frequency and Fermi velocity", "method": {"name": "r²SCAN", "program": "The DFT code and BoltzTraP2 26.3.1", "known_error": "In our tests on 28 metals, its plasma frequencies missed the measured ones by 13% in the median and were mostly too high, most of all in the magnets Fe and FeSn, at 1.7 and 2.6 times the measured."}, "notes": ["BoltzTraP2 interpolated the bands from 171 irreducible k-points. The sums over the Fermi surface are at 300 K, without spin–orbit coupling. The plasma frequency is Drude's, unscreened. All electrons are taken to have one mean free path λ, which isn't calculated. Correlations that make electrons heavier are left out."], "values": {"plasma_frequency_eV": 4.4, "rms_fermi_velocity_1e5_m_per_s": 5.73, "resistivity_times_mean_free_path_1e-16_ohm_m2": 15.2, "lowest_plasma_frequency_eV": 3.07, "highest_plasma_frequency_eV": 6.26, "resistivity_times_mean_free_path_along_best_axis_1e-16_ohm_m2": 8.22, "resistivity_times_mean_free_path_along_worst_axis_1e-16_ohm_m2": 26.3}, "structure": {"cell": {"a": 5.422, "c": 3.816}, "sites": [["Ba", "1a", 0, 0, 0], ["Ni", "3g", 0.5, 0, 0.5], ["Zn", "2c", "1/3", "2/3", 0]], "relaxed_in": "r²SCAN", "starting_structure": "a calculated one from the Alexandria database"}, "ground_state": {"method": "r²SCAN", "program": "dft", "energy_above_hull_meV_per_atom": 70, "magnetic_order": "none"}, "notes_on_the_results": {"notes": ["The plasma frequency is 3.07 eV in the ab plane and 6.26 along c, with a root mean square of 4.40. On their own k-mesh, these sums have 0.36 states per eV and atom at the Fermi level.", "The resistivity times λ is 26.3 × 10⁻¹⁶ Ω m² in the ab plane and 8.22 along c, with a harmonic mean of 15.2."]}, "run_times": {"this_property": ["r²SCAN single point with band energies, 3 runs (6 atoms, 640 k-points): from 17 s (bands at 84 k-points) to 33 s (bands at 320 k-points) on 4 vCPUs (AMD EPYC), summing to 67 s.", "BoltzTraP2, band interpolation and Boltzmann transport, 2 runs (6 atoms, 6 bands): 5 s (84 irreducible k-points) and 5 s (171 irreducible k-points) on 4 vCPUs (AMD EPYC).", "Together these used 5.1 vCPU-minutes."]}}